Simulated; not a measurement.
{"formula": "KEuW2O8", "space_group": "C2/c", "property": "band gap", "method": {"name": "HSE06, without phonons or spin–orbit coupling", "program": "dft", "known_error": "We have no test on trivalent europium, whose empty 4f level may set the gap, and in our tests on three chalcogenides of divalent europium, whose gaps start from 4f levels, HSE06 was 1 to 1.5 eV narrower than the measured gap."}, "notes": ["Whether the gap is direct is judged in the zone of the magnetic cell, which is twice as large as the crystal's primitive cell and folds its bands.", "Spin–orbit coupling, which is left out, splits a partly filled f shell, and may change this gap markedly.", "The remaining notes are on the crystal's structure and ground state.", "r²SCAN puts Eu's filled 4f levels too high, which narrows the gap of a compound of divalent Eu or closes it, and its volume can be 5% too small. It also binds trivalent Eu too weakly, by about 0.6 eV for each Eu atom beyond its usual error, in our test against measurement.", "r²SCAN can choose the wrong magnetic order, or give one to a crystal that really has none."], "caution": "The crystal's structure or ground state is in some doubt; see the notes after the results.", "values": {"band_gap_eV": 3.48, "gap_type": "indirect, but nearly direct", "least_direct_gap_eV": 3.5, "band_gap_with_spin_orbit_eV": null}, "structure": {"cell": {"a": 10.771, "b": 10.515, "c": 7.597, "beta": 130.9}, "sites": [["K", "4e", 0, 0.202, 0.25], ["Eu", "4e", 0, 0.7727, 0.25], ["W", "8f", 0.1952, 0.5007, 0.7352], ["O", "8f", 0.0235, 0.3933, 0.9725], ["O", "8f", 0.1289, 0.0805, 0.6877], ["O", "8f", 0.19, 0.4271, 0.4425], ["O", "8f", 0.2266, 0.1559, 0.131]], "relaxed_in": "r²SCAN", "starting_structure": "a calculated one from the Materials Project"}, "ground_state": {"method": "r²SCAN", "program": "dft", "energy_above_hull_meV_per_atom": 0, "band_gap_eV": 0.65, "band_gap_with_spin_orbit_eV": 0.66, "magnetic_order": "antiferromagnetic"}, "notes_on_the_results": {"notes": ["HSE06 with spin–orbit coupling isn't set up here for magnets. The change that the coupling makes in r²SCAN would leave a gap of 3.49 eV, but what it does to this partly filled shell there needn't hold in HSE06.", "The remaining notes are on the crystal's structure and ground state.", "Its Eu has a moment of about 6 μB, which marks it as trivalent, or nearly so. The real trivalent ion has no moment in its ground state, since its orbital moment, which is left out here, cancels its spin. r²SCAN also puts its one empty majority-spin 4f level at or just above the Fermi level, which closes any real gap or makes it far too narrow.", "In its magnetic order, a distortion strains the crystal by up to 0.7% and shifts atoms by up to 0.06 Å, which is averaged out in the structure that is given."]}, "run_times": {"this_property": ["HSE06 single point with band energies (48 atoms, 12 k-points, bands at 7 k-points, spin-polarised): 3.0 min on 32 vCPUs (AMD EPYC)."]}}